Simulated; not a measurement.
{"material": "amorphous SiO₂/largely crystalline HfO₂ with an oxide layer of 50% Gd and 50% Sm, at 3.6×10¹⁴ cations/cm²", "family": "thinner and thicker dipole layers between amorphous silica and largely crystalline hafnia", "design": {"dopant": "Sm", "codopant": "Gd", "share": 50, "cations": 4}, "added_cations_1e14_per_cm2": {"Gd": 1.81, "Sm": 1.81}, "method": "Learned potentials made this structure. NEP89 quenched the two films, and PET-MAD relaxed them, and then, with every mass set to 25 u, melted the middle of the stack at 5000 K, held it at 3200 K for 4.5 ps, cooled it to 1400 K in 9 ps and then to 100 K, and relaxed it. r²SCAN in VASP at 420 eV (PAW, Γ point, dipole correction) then relaxed it for up to 12 steps, towards 0.12 eV/Å. Atoms tagged 0 stayed where the potentials put them, and those tagged 2 moved as one body. A threshold shift is the vacuum step of a blank, which is the same stack with a layer of HfO₂, less this stack's. The learned potential is poor for open 4f shells, so it melted Y in place of Gd, and only the DFT relaxation tells the two apart. There Gd is trivalent, with its 4f electrons held in the core, so their levels are left out of the gap. The learned potential is poor for open 4f shells, so it melted Y in place of Sm, and only the DFT relaxation tells the two apart. There Sm is trivalent, with its 4f electrons held in the core, so their levels are left out of the gap. Our DFT code has no PAW file of Eu, Gd or Yb with 4f in the core, so VASP calculated these cells. The undoped ones are our DFT code's. The blank's layer has as many cations as this one. What HSE06 adds to the blank is taken from a blank with eight. No cell was tested for whether bonds still join the silica to the hafnia.", "check_against_measurements": "At this dose the method failed its check. With La, Al and Y, mean shifts from the blank were 0.165 V off, where predicting no shift gives 0.166, though the three came out in the measured order. From the stack with no layer, which wasn't the check's zero, they were 0.05 V off. The measured values were interpolated or scaled from other doses, and the other elements and quantities are unchecked at this one. Measured with Gd alone, in other stacks: about −0.35 V from a cap of unknown dose, though +0.11 V without the gate's silicon overlayer (Caraveo-Frescas et al., Applied Physics Letters, 2012). No measured shift was compared for Sm.", "limits": "There is no silicon channel, gate metal or fixed charge, and the layer was put at the interface by hand. The potentials have no explicit long-range electrostatics. PET-MAD's energies favour large dipoles more than r²SCAN's do, so it probably exaggerates differences between layers. The slab's free faces can set its gap. The melt's height is fixed by an assumed volume for each oxide, which the added thickness mostly repeats.", "note": "This is one small glass. Its step scatters from glass to glass by 0.6 to 1.2 V, depending on the layer, so only the mean of many is a prediction. A state's shares are of its weight inside VASP's PAW spheres, and another division would give other shares.", "caution": "Some of these results are doubtful; see the notes after them.", "zero_of_the_shifts": "The blank only adds HfO₂ to HfO₂, which should shift nothing, yet its vacuum step lies 0.21 ± 0.05 V from that of the stack with no layer, for an unknown cause. So the zero of these shifts is unsure by about that much, and those from the blank were mostly more negative than the measured ones.", "threshold_shift_of_all_cells_V": {"mean": -0.301, "standard_error": 0.076, "cells": 128, "mean_from_the_stack_with_no_layer": -0.088}, "r2SCAN": {"vacuum_step_hafnia_less_silica_eV": -2.663, "slab_gap_eV": 3.899, "highest_filled_state_shares": {"O": 0.96, "Si": 0.01, "Hf": 0.02, "Sm": 0.01, "Gd": 0.0}, "lowest_empty_state_shares": {"O": 0.15, "Si": 0.0, "Hf": 0.85, "Sm": 0.0, "Gd": 0.0}, "threshold_shift_V": 0.769, "largest_force_left_eV_per_angstrom": 0.195, "dopants": {"Gd": {"effective_coordination_number": 5.5, "oxygen_bond_angstrom": 2.274, "share_of_its_oxygens_on_Si": 0.4, "share_of_its_oxygens_on_Hf": 0.7}, "Sm": {"effective_coordination_number": 5.41, "oxygen_bond_angstrom": 2.336, "share_of_its_oxygens_on_Si": 0.55, "share_of_its_oxygens_on_Hf": 0.55}}, "Si_O_Si_bridges": 43, "oxygens_on_one_Si": 10, "O_O_bonds": 0}, "structure_from_the_learned_potentials": {"cell_angstrom": [10.5, 10.5, 28.0], "elements": "O O O Si O Si O Si O O O Si Si O Si O Si O O Si O O O Si Si O O O Si Si O Si O Si O Si O Si O Si O O Si O Si O O O O Si O O O O O O O O O O Si O Si O Si O O O O O Si O O O O O Hf O Hf Hf Hf Hf O O O O Hf O O Hf O O Hf O O Hf O O Hf O O O Hf O O O O Hf O Hf Hf O O O Hf O Hf O Hf O Hf O O Hf O O O O O O O O O O Hf Hf O Hf O Hf O O Hf O O O Sm O O O O Sm Gd Gd", "tags": "0001011001011100000101101101110001101010100110110100101011000011010100011111211122112121222222122211211121212212221112121112222121121121221221121111111111", "positions_angstrom": [[5.747, 2.725, 7.838], [1.735, 3.892, 5.869], [0.318, 4.396, 8.016], [6.237, 3.039, 9.34], [6.294, 5.914, 7.698], [3.425, 3.061, 10.787], [2.223, 3.865, 9.989], [0.259, 4.372, 6.388], [9.318, 0.576, 5.608], [1.217, 4.703, 12.808], [5.131, 6.697, 5.602], [9.337, 0.328, 11.667], [1.285, 5.058, 9.333], [9.289, 5.439, 12.591], [8.843, 1.992, 6.268], [10.344, 5.91, 5.985], [7.461, 5.685, 8.8], [9.013, 8.357, 6.248], [1.593, 8.544, 7.972], [6.507, 6.428, 11.739], [6.5, 4.325, 5.647], [4.941, 6.438, 12.016], [9.042, 0.655, 15.662], [5.953, 2.95, 6.249], [2.841, 7.949, 8.944], [7.222, 7.689, 12.492], [3.918, 0.04, 8.834], [0.293, 5.593, 10.518], [0.266, 5.81, 12.136], [3.789, 10.39, 10.424], [9.634, 3.344, 5.778], [9.035, 6.769, 6.45], [1.346, 0.962, 8.64], [2.406, 3.945, 13.543], [6.298, 1.692, 12.734], [6.416, 5.857, 6.069], [10.164, 9.464, 11.968], [2.049, 9.017, 6.489], [6.72, 1.703, 10.083], [10.226, 0.905, 8.671], [7.094, 6.36, 10.228], [4.352, 7.884, 7.941], [3.193, 3.701, 6.597], [2.273, 6.405, 9.156], [0.209, 8.737, 13.319], [0.735, 9.336, 5.632], [3.042, 8.871, 10.318], [3.847, 10.367, 16.714], [9.304, 1.963, 7.837], [6.457, 0.798, 11.428], [8.743, 6.346, 8.022], [9.842, 10.011, 7.944], [6.876, 5.117, 12.81], [4.4, 3.028, 5.684], [7.783, 10.37, 11.545], [3.531, 5.275, 7.078], [4.871, 3.496, 10.149], [3.444, 3.525, 12.37], [7.236, 1.981, 5.933], [2.794, 10.474, 6.597], [9.833, 9.723, 6.344], [7.792, 6.409, 5.494], [8.244, 5.093, 13.763], [3.185, 1.409, 10.837], [3.943, 6.858, 6.705], [9.832, 0.957, 10.247], [7.516, 4.09, 9.117], [9.473, 1.304, 12.975], [2.828, 7.73, 5.891], [3.059, 2.506, 7.72], [2.815, 0.906, 7.949], [5.188, 10.272, 11.199], [2.273, 7.64, 18.822], [2.317, 0.032, 18.773], [0.528, 8.031, 16.886], [3.874, 7.884, 16.864], [0.539, 5.54, 22.075], [3.723, 4.952, 17.493], [5.583, 3.866, 17.098], [0.593, 1.373, 18.356], [2.29, 8.205, 20.971], [7.538, 5.541, 22.075], [9.014, 5.675, 18.01], [5.69, 7.601, 15.13], [7.54, 6.793, 20.492], [6.57, 10.052, 14.993], [9.288, 8.204, 20.974], [9.217, 0.182, 18.311], [7.537, 4.069, 20.688], [5.786, 2.954, 20.978], [0.538, 9.32, 20.688], [9.287, 4.393, 22.503], [7.54, 0.289, 22.081], [7.536, 1.543, 20.5], [6.02, 0.214, 17.979], [0.538, 0.288, 22.082], [5.793, 9.642, 22.503], [2.288, 4.391, 22.505], [9.478, 9.481, 16.665], [0.579, 2.56, 16.672], [7.541, 9.322, 20.684], [5.754, 8.042, 18.798], [7.57, 7.043, 18.348], [9.365, 2.706, 18.81], [5.783, 1.585, 22.454], [7.667, 8.421, 16.808], [2.287, 6.833, 22.443], [0.345, 6.654, 18.326], [5.788, 6.836, 22.445], [4.037, 5.541, 22.074], [2.326, 3.739, 16.527], [4.035, 4.068, 20.685], [9.286, 9.64, 22.506], [9.29, 1.583, 22.454], [2.282, 9.155, 17.299], [9.326, 8.026, 18.888], [5.561, 9.224, 16.512], [2.286, 1.581, 22.456], [7.465, 8.182, 14.338], [5.786, 4.395, 22.5], [4.045, 1.235, 18.317], [4.026, 2.524, 16.768], [3.03, 4.876, 14.746], [2.286, 2.951, 20.98], [0.538, 6.792, 20.49], [4.039, 6.794, 20.49], [2.291, 9.639, 22.501], [8.668, 3.74, 14.576], [9.291, 6.834, 22.447], [9.48, 8.703, 14.494], [1.924, 2.751, 14.527], [0.538, 1.541, 20.498], [0.845, 0.023, 16.718], [7.4, 2.718, 16.879], [9.286, 2.953, 20.979], [4.221, 6.659, 18.369], [4.035, 1.542, 20.498], [5.791, 8.205, 20.971], [6.114, 5.628, 18.016], [4.04, 0.288, 22.081], [4.043, 9.321, 20.687], [2.28, 2.631, 18.709], [7.585, 1.427, 18.415], [0.538, 4.068, 20.688], [1.314, 9.663, 14.025], [5.847, 4.16, 15.235], [7.484, 1.744, 14.471], [0.646, 7.255, 12.783], [0.949, 5.112, 17.177], [8.095, 6.277, 14.856], [5.718, 2.632, 18.881], [4.976, 5.78, 14.108], [9.349, 3.936, 16.784], [0.489, 1.088, 14.633]]}, "structure_after_r2SCAN": {"cell_angstrom": [10.5, 10.5, 28.0], "elements": "O O O Si O Si O Si O O O Si Si O Si O Si O O Si O O O Si Si O O O Si Si O Si O Si O Si O Si O Si O O Si O Si O O O O Si O O O O O O O O O O Si O Si O Si O O O O O Si O O O O O Hf O Hf Hf Hf Hf O O O O Hf O O Hf O O Hf O O Hf O O Hf O O O Hf O O O O Hf O Hf Hf O O O Hf O Hf O Hf O Hf O O Hf O O O O O O O O O O Hf Hf O Hf O Hf O O Hf O O O Sm O O O O Sm Gd Gd", "tags": "0001011001011100000101101101110001101010100110110100101011000011010100011111211122112121222222122211211121212212221112121112222121121121221221121111111111", "positions_angstrom": [[5.747, 2.725, 7.838], [1.735, 3.892, 5.869], [0.318, 4.396, 8.016], [6.283, 2.996, 9.316], [6.294, 5.914, 7.698], [3.463, 3.031, 10.719], [2.275, 3.838, 9.914], [0.259, 4.372, 6.388], [9.318, 0.576, 5.608], [0.999, 4.428, 12.73], [5.131, 6.697, 5.602], [9.308, 0.176, 11.606], [1.329, 5.033, 9.27], [9.158, 5.328, 12.311], [8.843, 1.992, 6.268], [10.344, 5.91, 5.985], [7.461, 5.685, 8.8], [9.013, 8.357, 6.248], [1.593, 8.544, 7.972], [6.456, 6.447, 11.637], [6.5, 4.325, 5.647], [4.882, 6.484, 11.837], [8.671, 0.469, 15.995], [5.953, 2.95, 6.249], [2.841, 7.933, 8.926], [7.254, 7.65, 12.37], [3.918, 0.04, 8.834], [0.339, 5.556, 10.441], [0.187, 5.643, 12.037], [3.765, 10.343, 10.406], [9.634, 3.344, 5.778], [9.035, 6.769, 6.45], [1.346, 0.962, 8.64], [2.26, 3.716, 13.397], [6.174, 1.632, 12.478], [6.416, 5.857, 6.069], [10.236, 9.374, 11.949], [2.049, 9.017, 6.489], [6.771, 1.592, 9.928], [10.226, 0.905, 8.671], [7.086, 6.398, 10.17], [4.352, 7.884, 7.941], [3.193, 3.701, 6.597], [2.3, 6.385, 9.118], [0.262, 8.557, 13.27], [0.735, 9.336, 5.632], [2.985, 8.857, 10.31], [3.83, 10.076, 16.319], [9.304, 1.963, 7.837], [6.456, 0.67, 11.241], [8.743, 6.346, 8.022], [9.842, 10.011, 7.944], [6.777, 5.099, 12.667], [4.4, 3.028, 5.684], [7.769, 10.226, 11.407], [3.531, 5.275, 7.078], [4.938, 3.436, 10.162], [3.429, 3.595, 12.278], [7.236, 1.981, 5.933], [2.794, 10.474, 6.597], [9.833, 9.723, 6.344], [7.792, 6.409, 5.494], [8.186, 4.97, 13.54], [3.202, 1.38, 10.853], [3.943, 6.858, 6.705], [9.849, 0.905, 10.258], [7.516, 4.09, 9.117], [9.318, 1.095, 12.963], [2.828, 7.73, 5.891], [3.059, 2.506, 7.72], [2.815, 0.906, 7.949], [5.199, 10.137, 11.08], [2.276, 7.403, 18.421], [2.329, -0.246, 18.342], [0.513, 7.724, 16.538], [3.797, 7.564, 16.422], [0.538, 5.245, 21.651], [3.693, 4.647, 17.239], [5.535, 3.597, 16.783], [0.572, 1.086, 18.024], [2.289, 7.909, 20.547], [7.537, 5.246, 21.651], [9.022, 5.425, 17.725], [5.779, 7.315, 14.925], [7.538, 6.498, 20.068], [6.503, 9.794, 14.709], [9.287, 7.909, 20.55], [9.332, -0.141, 18.315], [7.535, 3.774, 20.264], [5.784, 2.658, 20.553], [0.536, 9.024, 20.264], [9.286, 4.098, 22.079], [7.538, -0.007, 21.657], [7.535, 1.247, 20.076], [6.001, -0.037, 17.61], [0.537, -0.008, 21.658], [5.792, 9.346, 22.079], [2.287, 4.096, 22.081], [9.444, 9.148, 16.69], [0.558, 2.26, 16.327], [7.54, 9.026, 20.26], [5.716, 7.773, 18.383], [7.528, 6.73, 17.96], [9.363, 2.427, 18.41], [5.782, 1.29, 22.03], [7.638, 8.182, 16.526], [2.285, 6.538, 22.019], [0.359, 6.367, 17.962], [5.787, 6.541, 22.021], [4.036, 5.245, 21.649], [2.307, 3.409, 16.313], [4.034, 3.772, 20.261], [9.285, 9.344, 22.082], [9.289, 1.288, 22.03], [2.252, 8.884, 16.843], [9.312, 7.78, 18.457], [5.506, 8.939, 16.197], [2.284, 1.286, 22.032], [7.526, 8.03, 14.208], [5.784, 4.1, 22.075], [4.088, 0.92, 17.931], [4.009, 2.22, 16.418], [2.79, 4.633, 14.646], [2.285, 2.655, 20.556], [0.537, 6.497, 20.066], [4.037, 6.498, 20.066], [2.29, 9.343, 22.077], [8.598, 3.572, 14.256], [9.289, 6.539, 22.023], [9.505, 8.72, 14.405], [1.93, 2.372, 14.214], [0.537, 1.245, 20.074], [0.712, -0.279, 16.455], [7.361, 2.633, 16.602], [9.285, 2.657, 20.555], [4.178, 6.404, 17.966], [4.034, 1.246, 20.074], [5.79, 7.909, 20.547], [6.076, 5.397, 17.574], [4.039, -0.007, 21.657], [4.042, 9.025, 20.263], [2.256, 2.371, 18.348], [7.696, 1.112, 17.901], [0.537, 3.772, 20.264], [1.454, 9.361, 13.997], [5.74, 3.828, 14.889], [7.261, 1.621, 14.308], [0.588, 7.042, 12.782], [0.945, 4.798, 16.936], [8.242, 6.113, 14.691], [5.683, 2.348, 18.488], [4.755, 5.599, 13.872], [9.344, 3.735, 16.413], [0.413, 0.806, 14.477]]}, "notes_on_the_results": {"known_limit": "Where our DFT code holds a lanthanide's 4f shell in the core, it uses pslibrary's PAW files with an added f projector. That projector was set by agreement with VASP, so a repeat in VASP isn't wholly independent. "}, "run_times": ["melt and quench of 2 cells with the learned potential PET-MAD, 64 runs (154 atoms): 2,703 to 4,880 s each on 4 vCPUs (AMD EPYC).", "r²SCAN relaxation in VASP, 128 runs (154 atoms): 825 to 3,685 s each on 16 vCPUs (AMD EPYC, Intel Xeon).", "HSE06 single point in VASP, 4 runs (154 atoms): 1,452 to 1,565 s each on 16 vCPUs (AMD EPYC)."]}